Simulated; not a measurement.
{"material": "MoNi₃ on β-Ga₂O₃(100)", "family": "contacts to zinc oxide and gallium oxide", "design": {"semiconductor": "beta-Ga2O3", "face": "(100)", "contact": "MoNi3"}, "name": "MoNi₃ on β-Ga₂O₃(100)", "semiconductor": "beta-Ga2O3", "semiconductor_face": "(100)", "contact": "MoNi3", "contact_structure": "relaxed from COD 1522820", "contact_space_group": "Pmmn", "spin": "none, so any magnetic order is left out", "terminating_element": null, "segregated_element": null, "method": "Periodic cells of alternating semiconductor and contact, each with two interfaces and its own orientation of the contact, which takes the strain. The learned potential PET-MAD chose each cell's endings and arrangement. The DFT code then relaxed all but the semiconductor's middle in r²SCAN (PAW, 480 eV). A barrier joins r²SCAN's Fermi level to the bulk's HSE06 band edges through the electrostatic potential in that middle. It and the interface energy are means of the cell's two interfaces. The interface energy is against the bulk semiconductor and the strained contact, whose strain energy is the learned potential's, at the chemical potentials given, which are in the middle of any range that is left free, and against the pure element for any added atoms. That with no reservoir has each cell at the potentials that favour it least, of those that the two crystals allow. A relaxation has settled once its forces are under 0.12 eV/Å and the next step promises under 0.03 eV, or once they are under 0.35 eV/Å and two steps have gained under 0.03 eV.", "check_against_measurements": {"summary": "This method failed its comparison with measurements on such contacts. Against published electron barriers of 28 contacts on ZnO and β-Ga₂O₃, it was 0.57 eV off (root mean square), and 0.28 eV too low on average. The difference between two contacts was 0.75 eV off, which is worse than the 0.25 eV of predicting none, as it makes barriers vary with the metal far more than measured ones do. Compounds and interface energies are unchecked. That comparison came before the search was made to favour stoichiometric faces, and a rerun of most of its cases was still worse than predicting none. The calculated gaps of ZnO and β-Ga₂O₃ are only 2.50 and 4.19 eV, against a measured 3.35 (as quoted in Allen's thesis, University of Canterbury, 2008) and 4.88 (as quoted by Mock et al., Physical Review B 96, 245205, 2017), so hole barriers are probably too low. So these values are this method's, and aren't known to be a real contact's.", "properties": {}}, "notes": ["every interface is clean and at 0 K; the search lets the outer 3 to 4 Å of each crystal mix, which for a reactive metal can take up most or all of the contact, as that may be only 11 Å thick", "the search is short and can miss the lowest arrangement, and the barriers have no image lowering or band bending", "the k-mesh is shifted to leave out the zone's centre, so states at a band's very edge aren't sampled; a negative barrier means that the Fermi level lies in the band, and its size is rough", "in choosing the cells, any more or less O than a stoichiometric face has was priced at whichever end of the semiconductor's range of chemical potentials favours it least"], "caution": "Some of these results are doubtful; see the notes after them.", "electron_barrier_eV": 0.5, "hole_barrier_eV": 3.69, "hse06_band_gap_eV": 4.19, "interface_energy_J_per_m2": 2.22, "interface_energy_with_no_reservoir_J_per_m2": 2.3, "values_are": "means over the cells", "cells_without_a_result": 0, "barrier_standard_error_eV": 0.17, "barrier_standard_error_is": "from the difference between a cell's two interfaces", "chemical_potentials_against_the_elements_eV": {"Ga": -2.61, "O": -1.74, "Mo": -0.11, "Ni": -0.04}, "cells": [{"contact_face": "(111)", "contact_strains_percent": [1.0, -1.7], "area_angstrom2": 35.3, "formula": "Ga34Mo10Ni27O51", "electron_barrier_eV": 0.65, "hole_barrier_eV": 3.54, "interface_energy_J_per_m2": 2.31, "rough_electron_barriers_at_the_semiconductors_upper_and_lower_faces_from_the_field_in_its_middle_eV": [1.12, 0.18], "k_mesh": [6, 6, 1], "largest_force_eV_per_angstrom": 0.064, "relaxation_settled": true, "thickest_mixed_layer_angstrom": 0.0, "contact_atoms": 37, "contact_atoms_over_3.6_angstrom_from_the_semiconductors": 22, "structure_from_the_learned_potential": {"lattice_angstrom": [[-6.077, 0.0, 0.0], [-3.038, -5.808, 0.0], [-0.922, 1.923, 38.337]], "species": ["Mo", "Ni", "Ni", "Ni", "Ni", "Mo", "Ni", "Ni", "Mo", "Ni", "Ni", "Ga", "O", "O", "O", "O", "Ga", "Ga", "Ga", "O", "O", "O", "O", "Ga", "Ga", "Ga", "Ga", "O", "O", "O", "O", "O", "O", "O", "O", "Ga", "Ga", "Ga", "Ga", "O", "O", "O", "O", "Ga", "Ga", "Ga", "Ga", "O", "O", "O", "O", "O", "O", "O", "O", "Ga", "Ga", "Ga", "Ga", "O", "O", "O", "O", "Ga", "Ga", "Ga", "Ga", "O", "O", "O", "O", "O", "O", "O", "O", "Ga", "Ga", "Ga", "Ga", "O", "O", "O", "O", "Ga", "Ga", "Ga", "O", "Ga", "O", "O", "O", "O", "O", "Ga", "O", "Ga", "Mo", "Ni", "Mo", "Ni", "Ni", "Ni", "Ni", "Mo", "Ni", "Ni", "Mo", "Ni", "Ni", "Ni", "Ni", "Mo", "Ni", "Ni", "Mo", "Ni", "Ni", "Ni", "Ni", "Mo", "Ni", "Ni"], "cartesian_positions_angstrom": [[-4.169, -3.128, -15.773], [-7.746, -3.435, -15.318], [-5.71, -4.998, -15.05], [-3.233, -5.294, -14.643], [-4.249, -0.984, -14.381], [-1.787, -1.316, -13.918], [-5.808, -2.871, -13.823], [-3.231, -3.139, -13.446], [-7.396, -4.624, -13.155], [-4.815, -4.875, -12.797], [-5.824, -0.795, -12.582], [-3.072, -2.802, -11.06], [-7.469, -4.29, -11.078], [-4.646, -1.52, -10.979], [-4.614, -4.227, -10.958], [-1.468, -1.584, -10.966], [-6.074, -2.897, -10.806], [-4.544, -5.819, -9.979], [-7.587, -5.79, -9.95], [-3.043, -2.906, -9.051], [-6.063, -5.764, -8.974], [-3.032, -5.72, -8.97], [-6.09, -2.927, -8.912], [-4.531, -2.906, -7.906], [-1.563, -2.894, -7.897], [-3.04, -0.069, -7.023], [-6.078, -0.083, -7.02], [-4.552, -1.291, -7.036], [-1.528, -1.287, -7.024], [-7.609, -4.468, -6.906], [-4.551, -4.47, -6.904], [-3.037, -5.662, -5.069], [-6.077, -5.657, -5.07], [-3.038, -3.038, -4.931], [-6.076, -3.038, -4.931], [-7.596, -4.247, -4.864], [-4.557, -4.247, -4.864], [-6.076, -1.428, -4.054], [-3.038, -1.428, -4.054], [-4.557, -1.385, -3.02], [-1.519, -1.385, -3.02], [-7.596, -4.382, -2.931], [-4.557, -4.382, -2.931], [-6.076, -4.339, -1.897], [-3.038, -4.339, -1.897], [-4.557, -1.52, -1.087], [-1.519, -1.52, -1.087], [-3.038, -2.729, -1.02], [-6.076, -2.729, -1.02], [-3.038, -0.118, -0.913], [-6.076, -0.118, -0.913], [-4.557, -1.303, 0.913], [-1.519, -1.303, 0.913], [-7.596, -4.5, 1.02], [-4.557, -4.5, 1.02], [-6.076, -5.709, 1.087], [-3.038, -5.709, 1.087], [-4.557, -2.89, 1.897], [-1.519, -2.89, 1.897], [-3.038, -2.847, 2.931], [-6.076, -2.847, 2.931], [-3.038, -0.036, 3.02], [-6.076, -0.036, 3.02], [-4.557, -5.802, 4.054], [-7.596, -5.802, 4.054], [-3.038, -2.982, 4.864], [-6.076, -2.982, 4.864], [-7.596, -4.192, 4.931], [-4.557, -4.192, 4.931], [-1.518, -1.575, 5.053], [-4.559, -1.574, 5.054], [-6.072, -2.766, 6.878], [-3.04, -2.763, 6.878], [-3.036, -0.155, 6.969], [-6.079, -0.148, 7.002], [-1.52, -1.36, 7.034], [-4.558, -1.356, 7.04], [-6.067, -4.358, 7.841], [-3.042, -4.336, 7.861], [-7.582, -4.334, 8.887], [-4.566, -4.303, 8.907], [-1.529, -1.502, 8.974], [-4.552, -1.482, 8.996], [-6.086, -1.423, 9.972], [-3.032, -1.49, 10.045], [-7.635, -4.466, 10.794], [-6.036, -5.639, 10.91], [-4.518, -4.383, 10.848], [-3.024, -3.111, 10.929], [-3.051, -5.699, 10.985], [-6.123, -2.942, 11.094], [-7.476, -4.394, 12.809], [-4.639, -4.309, 12.926], [-6.493, -2.768, 12.958], [-3.732, -1.415, 13.23], [-2.932, -4.8, 13.771], [-2.735, -0.003, 13.849], [-0.596, -1.065, 14.599], [-4.545, -2.333, 14.758], [-2.144, -2.761, 15.318], [-6.143, -4.04, 15.522], [-4.771, -0.126, 15.934], [-3.775, -4.466, 15.95], [-2.314, -0.507, 16.4], [-6.265, -1.999, 16.786], [-3.84, -2.327, 17.189], [-7.821, -3.87, 17.424], [-5.345, -4.188, 17.869], [-3.318, -5.713, 18.039], [-3.905, -0.22, 18.467], [-1.864, -1.75, 18.7], [-5.471, -2.064, 19.167], [-3.386, -3.584, 19.349], [-6.998, -3.922, 19.821], [-4.931, -5.442, 19.98], [-8.545, -5.74, 20.437], [-3.455, -1.473, 20.636], [-1.007, -1.801, 21.106], [-5.03, -3.335, 21.311], [-2.564, -3.651, 21.771], [-6.556, -5.169, 21.987], [-4.126, -5.483, 22.42]]}, "structure_relaxed_in_r2scan": {"lattice_angstrom": [[-6.077, 0.0, 0.0], [-3.038, -5.808, 0.0], [-0.88, 1.888, 38.323]], "species": ["Mo", "Ni", "Ni", "Ni", "Ni", "Mo", "Ni", "Ni", "Mo", "Ni", "Ni", "Ga", "O", "O", "O", "O", "Ga", "Ga", "Ga", "O", "O", "O", "O", "Ga", "Ga", "Ga", "Ga", "O", "O", "O", "O", "O", "O", "O", "O", "Ga", "Ga", "Ga", "Ga", "O", "O", "O", "O", "Ga", "Ga", "Ga", "Ga", "O", "O", "O", "O", "O", "O", "O", "O", "Ga", "Ga", "Ga", "Ga", "O", "O", "O", "O", "Ga", "Ga", "Ga", "Ga", "O", "O", "O", "O", "O", "O", "O", "O", "Ga", "Ga", "Ga", "Ga", "O", "O", "O", "O", "Ga", "Ga", "Ga", "O", "Ga", "O", "O", "O", "O", "O", "Ga", "O", "Ga", "Mo", "Ni", "Mo", "Ni", "Ni", "Ni", "Ni", "Mo", "Ni", "Ni", "Mo", "Ni", "Ni", "Ni", "Ni", "Mo", "Ni", "Ni", "Mo", "Ni", "Ni", "Ni", "Ni", "Mo", "Ni", "Ni"], "cartesian_positions_angstrom": [[-4.216, -3.117, -15.786], [-7.803, -3.428, -15.332], [-5.763, -5.001, -15.039], [-3.28, -5.262, -14.641], [-4.335, -0.994, -14.352], [-1.842, -1.323, -13.913], [-5.861, -2.871, -13.827], [-3.309, -3.129, -13.463], [-7.437, -4.595, -13.138], [-4.882, -4.886, -12.798], [-5.921, -0.828, -12.564], [-3.068, -2.759, -11.132], [-7.463, -4.304, -11.045], [-4.672, -1.52, -10.949], [-4.636, -4.249, -10.953], [-1.438, -1.569, -10.922], [-6.07, -2.917, -10.805], [-4.549, -5.806, -9.947], [-7.593, -5.795, -9.931], [-3.037, -2.904, -9.027], [-6.071, -5.775, -8.937], [-3.034, -5.721, -8.933], [-6.081, -2.934, -8.891], [-4.522, -2.903, -7.907], [-1.558, -2.895, -7.902], [-3.036, -0.075, -7.014], [-6.073, -0.09, -7.011], [-4.547, -1.299, -6.993], [-1.523, -1.295, -6.987], [-7.606, -4.469, -6.878], [-4.547, -4.471, -6.877], [-3.034, -5.656, -5.043], [-6.074, -5.651, -5.043], [-3.038, -3.038, -4.931], [-6.076, -3.038, -4.931], [-7.596, -4.247, -4.864], [-4.557, -4.247, -4.864], [-6.076, -1.428, -4.054], [-3.038, -1.428, -4.054], [-4.557, -1.385, -3.02], [-1.519, -1.385, -3.02], [-7.596, -4.382, -2.931], [-4.557, -4.382, -2.931], [-6.076, -4.339, -1.897], [-3.038, -4.339, -1.897], [-4.557, -1.52, -1.087], [-1.519, -1.52, -1.087], [-3.038, -2.729, -1.02], [-6.076, -2.729, -1.02], [-3.038, -0.118, -0.913], [-6.076, -0.118, -0.913], [-4.557, -1.303, 0.913], [-1.519, -1.303, 0.913], [-7.596, -4.5, 1.02], [-4.557, -4.5, 1.02], [-6.076, -5.709, 1.087], [-3.038, -5.709, 1.087], [-4.557, -2.89, 1.897], [-1.519, -2.89, 1.897], [-3.038, -2.847, 2.931], [-6.076, -2.847, 2.931], [-3.038, -0.036, 3.02], [-6.076, -0.036, 3.02], [-4.557, -5.802, 4.054], [-7.596, -5.802, 4.054], [-3.038, -2.982, 4.864], [-6.076, -2.982, 4.864], [-7.596, -4.192, 4.931], [-4.557, -4.192, 4.931], [-1.518, -1.582, 5.03], [-4.559, -1.58, 5.032], [-6.074, -2.76, 6.86], [-3.041, -2.759, 6.861], [-3.038, -0.15, 6.942], [-6.079, -0.142, 6.973], [-1.52, -1.356, 7.03], [-4.558, -1.353, 7.039], [-6.069, -4.357, 7.837], [-3.045, -4.337, 7.862], [-7.584, -4.33, 8.869], [-4.569, -4.298, 8.89], [-1.525, -1.485, 8.953], [-4.555, -1.469, 8.978], [-6.088, -1.416, 9.972], [-3.031, -1.47, 10.029], [-7.628, -4.443, 10.794], [-6.03, -5.623, 10.876], [-4.52, -4.355, 10.852], [-3.022, -3.094, 10.888], [-3.053, -5.67, 10.937], [-6.131, -2.939, 11.071], [-7.462, -4.415, 12.788], [-4.65, -4.281, 12.895], [-6.485, -2.759, 12.987], [-3.704, -1.43, 13.202], [-2.945, -4.787, 13.77], [-2.755, 0.018, 13.794], [-0.618, -1.056, 14.579], [-4.467, -2.309, 14.766], [-2.101, -2.794, 15.299], [-6.114, -4.084, 15.538], [-4.784, -0.132, 15.892], [-3.77, -4.508, 15.945], [-2.34, -0.548, 16.376], [-6.247, -2.021, 16.76], [-3.829, -2.392, 17.197], [-7.806, -3.9, 17.416], [-5.34, -4.229, 17.876], [-3.34, -5.754, 18.028], [-3.914, -0.269, 18.449], [-1.876, -1.788, 18.683], [-5.486, -2.11, 19.145], [-3.388, -3.627, 19.354], [-7.0, -3.971, 19.809], [-4.935, -5.485, 19.972], [-8.541, -5.762, 20.404], [-3.468, -1.515, 20.626], [-1.003, -1.837, 21.093], [-5.05, -3.374, 21.303], [-2.569, -3.69, 21.77], [-6.567, -5.2, 21.987], [-4.117, -5.517, 22.403]]}}, {"contact_face": "(111)", "contact_strains_percent": [1.0, -1.7], "area_angstrom2": 35.3, "formula": "Ga32Mo10Ni30O48", "electron_barrier_eV": 0.45, "hole_barrier_eV": 3.73, "interface_energy_J_per_m2": 2.53, "k_mesh": [6, 6, 1], "largest_force_eV_per_angstrom": 0.103, "relaxation_settled": true, "thickest_mixed_layer_angstrom": 0.0, "contact_atoms": 40, "contact_atoms_over_3.6_angstrom_from_the_semiconductors": 26, "structure_from_the_learned_potential": {"lattice_angstrom": [[-6.077, 0.0, 0.0], [-3.038, -5.808, 0.0], [2.079, -1.208, 37.489]], "species": ["Mo", "Ni", "Ni", "Ni", "Ni", "Mo", "Ni", "Ni", "Mo", "Ni", "Ni", "Ga", "O", "O", "O", "O", "Ga", "Ga", "Ga", "O", "O", "O", "O", "Ga", "Ga", "Ga", "Ga", "O", "O", "O", "O", "O", "O", "O", "O", "Ga", "Ga", "Ga", "Ga", "O", "O", "O", "O", "Ga", "Ga", "Ga", "Ga", "O", "O", "O", "O", "O", "O", "O", "O", "Ga", "Ga", "Ga", "Ga", "O", "O", "O", "O", "Ga", "Ga", "Ga", "Ga", "O", "O", "O", "O", "O", "O", "O", "O", "Ga", "Ga", "Ga", "Ga", "O", "O", "O", "O", "Ga", "Ga", "Ga", "O", "O", "O", "O", "Ga", "Ni", "Ni", "Mo", "Ni", "Ni", "Mo", "Ni", "Ni", "Ni", "Ni", "Mo", "Ni", "Ni", "Mo", "Ni", "Ni", "Ni", "Ni", "Mo", "Ni", "Ni", "Mo", "Ni", "Ni", "Ni", "Ni", "Mo", "Ni", "Ni"], "cartesian_positions_angstrom": [[-1.904, -2.651, -15.754], [-4.401, -2.34, -15.299], [-6.439, -0.777, -15.031], [-2.837, -0.48, -14.627], [-7.9, -4.79, -14.372], [-4.28, -4.46, -13.89], [-6.337, -2.908, -13.807], [-2.836, -2.63, -13.432], [-4.754, -1.153, -13.139], [-1.253, -0.901, -12.779], [-6.333, -4.988, -12.573], [-3.004, -2.978, -11.056], [-4.68, -1.494, -11.052], [-7.505, -4.263, -10.999], [-4.606, -4.205, -11.006], [-1.458, -1.556, -10.93], [-6.078, -2.887, -10.808], [-4.564, -5.76, -9.98], [-7.601, -5.791, -9.948], [-3.037, -2.913, -9.047], [-6.077, -5.79, -8.97], [-3.047, -5.748, -8.968], [-6.065, -2.91, -8.913], [-1.546, -2.891, -7.903], [-4.516, -2.9, -7.894], [-6.078, -0.087, -7.017], [-3.038, -0.069, -7.018], [-4.546, -1.29, -7.02], [-1.528, -1.292, -7.012], [-7.604, -4.467, -6.912], [-4.546, -4.471, -6.905], [-3.036, -5.66, -5.067], [-6.077, -5.655, -5.067], [-3.038, -3.038, -4.931], [-6.076, -3.038, -4.931], [-7.596, -4.247, -4.864], [-4.557, -4.247, -4.864], [-6.076, -1.428, -4.054], [-3.038, -1.428, -4.054], [-4.557, -1.385, -3.02], [-1.519, -1.385, -3.02], [-7.596, -4.382, -2.931], [-4.557, -4.382, -2.931], [-6.076, -4.339, -1.897], [-3.038, -4.339, -1.897], [-4.557, -1.52, -1.087], [-1.519, -1.52, -1.087], [-3.038, -2.729, -1.02], [-6.076, -2.729, -1.02], [-3.038, -0.118, -0.913], [-6.076, -0.118, -0.913], [-4.557, -1.303, 0.913], [-1.519, -1.303, 0.913], [-7.596, -4.5, 1.02], [-4.557, -4.5, 1.02], [-6.076, -5.709, 1.087], [-3.038, -5.709, 1.087], [-4.557, -2.89, 1.897], [-1.519, -2.89, 1.897], [-3.038, -2.847, 2.931], [-6.076, -2.847, 2.931], [-3.038, -0.036, 3.02], [-6.076, -0.036, 3.02], [-4.557, -5.802, 4.054], [-7.596, -5.802, 4.054], [-3.038, -2.982, 4.864], [-6.076, -2.982, 4.864], [-7.596, -4.192, 4.931], [-4.557, -4.192, 4.931], [-1.52, -1.569, 5.068], [-4.556, -1.574, 5.068], [-6.086, -2.757, 6.905], [-3.027, -2.761, 6.912], [-6.066, -0.13, 7.013], [-3.049, -0.132, 7.023], [-4.558, -1.352, 7.019], [-1.518, -1.333, 7.018], [-6.115, -4.328, 7.892], [-3.008, -4.337, 7.901], [-4.567, -4.32, 8.909], [-1.508, -1.482, 8.97], [-4.555, -1.441, 8.972], [-7.596, -4.317, 9.044], [-3.031, -1.438, 9.951], [-6.068, -1.471, 9.983], [-4.555, -4.34, 10.804], [-3.098, -5.673, 10.931], [-6.029, -3.032, 11.0], [-3.128, -2.971, 10.995], [-5.954, -5.731, 11.05], [-7.628, -4.254, 11.051], [-4.293, -2.234, 12.572], [-6.337, -0.512, 12.779], [-2.836, -0.264, 13.141], [-7.794, -4.592, 13.432], [-4.291, -4.316, 13.809], [-6.347, -2.763, 13.891], [-2.726, -2.432, 14.373], [-4.754, -0.936, 14.627], [-1.152, -0.636, 15.032], [-6.226, -4.882, 15.297], [-2.647, -4.573, 15.757], [-4.725, -3.045, 15.899], [-7.15, -2.73, 16.333], [-3.16, -1.212, 16.55], [-5.63, -0.893, 17.016], [-4.641, -5.171, 17.212], [-7.086, -4.846, 17.678], [-3.068, -3.303, 17.874], [-5.527, -2.993, 18.336], [-1.528, -1.481, 18.508], [-3.982, -1.143, 18.981], [-3.023, -5.439, 19.154], [-5.481, -5.126, 19.617], [-7.541, -3.587, 19.811], [-3.91, -3.261, 20.278], [-5.958, -1.729, 20.475], [-2.351, -1.41, 20.938], [-7.474, -5.703, 21.157], [-3.823, -5.387, 21.592]]}, "structure_relaxed_in_r2scan": {"lattice_angstrom": [[-6.077, 0.0, 0.0], [-3.038, -5.808, 0.0], [2.044, -1.202, 37.504]], "species": ["Mo", "Ni", "Ni", "Ni", "Ni", "Mo", "Ni", "Ni", "Mo", "Ni", "Ni", "Ga", "O", "O", "O", "O", "Ga", "Ga", "Ga", "O", "O", "O", "O", "Ga", "Ga", "Ga", "Ga", "O", "O", "O", "O", "O", "O", "O", "O", "Ga", "Ga", "Ga", "Ga", "O", "O", "O", "O", "Ga", "Ga", "Ga", "Ga", "O", "O", "O", "O", "O", "O", "O", "O", "Ga", "Ga", "Ga", "Ga", "O", "O", "O", "O", "Ga", "Ga", "Ga", "Ga", "O", "O", "O", "O", "O", "O", "O", "O", "Ga", "Ga", "Ga", "Ga", "O", "O", "O", "O", "Ga", "Ga", "Ga", "O", "O", "O", "O", "Ga", "Ni", "Ni", "Mo", "Ni", "Ni", "Mo", "Ni", "Ni", "Ni", "Ni", "Mo", "Ni", "Ni", "Mo", "Ni", "Ni", "Ni", "Ni", "Mo", "Ni", "Ni", "Mo", "Ni", "Ni", "Ni", "Ni", "Mo", "Ni", "Ni"], "cartesian_positions_angstrom": [[-1.876, -2.666, -15.773], [-4.366, -2.353, -15.323], [-6.404, -0.782, -15.026], [-2.812, -0.517, -14.636], [-7.834, -4.788, -14.346], [-4.247, -4.458, -13.906], [-6.305, -2.907, -13.813], [-2.784, -2.647, -13.457], [-4.732, -1.183, -13.127], [-1.218, -0.894, -12.782], [-6.248, -4.956, -12.563], [-3.022, -3.019, -11.136], [-4.702, -1.475, -11.016], [-7.498, -4.259, -10.958], [-4.642, -4.21, -10.935], [-1.452, -1.529, -10.924], [-6.094, -2.867, -10.812], [-4.574, -5.771, -9.943], [-7.609, -5.782, -9.927], [-3.044, -2.908, -9.014], [-6.09, -5.797, -8.924], [-3.052, -5.746, -8.923], [-6.077, -2.892, -8.886], [-1.558, -2.889, -7.904], [-4.525, -2.896, -7.9], [-6.083, -0.094, -7.009], [-3.045, -0.078, -7.008], [-4.555, -1.3, -6.965], [-1.535, -1.3, -6.961], [-7.608, -4.466, -6.872], [-4.555, -4.469, -6.87], [-3.04, -5.652, -5.032], [-6.08, -5.648, -5.031], [-3.038, -3.038, -4.931], [-6.076, -3.038, -4.931], [-7.596, -4.247, -4.864], [-4.557, -4.247, -4.864], [-6.076, -1.428, -4.054], [-3.038, -1.428, -4.054], [-4.557, -1.385, -3.02], [-1.519, -1.385, -3.02], [-7.596, -4.382, -2.931], [-4.557, -4.382, -2.931], [-6.076, -4.339, -1.897], [-3.038, -4.339, -1.897], [-4.557, -1.52, -1.087], [-1.519, -1.52, -1.087], [-3.038, -2.729, -1.02], [-6.076, -2.729, -1.02], [-3.038, -0.118, -0.913], [-6.076, -0.118, -0.913], [-4.557, -1.303, 0.913], [-1.519, -1.303, 0.913], [-7.596, -4.5, 1.02], [-4.557, -4.5, 1.02], [-6.076, -5.709, 1.087], [-3.038, -5.709, 1.087], [-4.557, -2.89, 1.897], [-1.519, -2.89, 1.897], [-3.038, -2.847, 2.931], [-6.076, -2.847, 2.931], [-3.038, -0.036, 3.02], [-6.076, -0.036, 3.02], [-4.557, -5.802, 4.054], [-7.596, -5.802, 4.054], [-3.038, -2.982, 4.864], [-6.076, -2.982, 4.864], [-7.596, -4.192, 4.931], [-4.557, -4.192, 4.931], [-1.518, -1.577, 5.033], [-4.554, -1.582, 5.031], [-6.078, -2.759, 6.87], [-3.026, -2.762, 6.872], [-6.06, -0.12, 6.96], [-3.039, -0.119, 6.964], [-4.549, -1.342, 7.008], [-1.511, -1.326, 7.009], [-6.107, -4.332, 7.899], [-2.999, -4.339, 7.903], [-4.555, -4.335, 8.887], [-1.503, -1.482, 8.923], [-4.542, -1.431, 8.926], [-7.589, -4.319, 9.012], [-3.022, -1.443, 9.928], [-6.058, -1.457, 9.944], [-4.538, -4.359, 10.814], [-3.1, -5.697, 10.923], [-5.993, -3.022, 10.932], [-3.134, -2.967, 10.96], [-5.926, -5.753, 11.021], [-7.611, -4.209, 11.133], [-4.363, -2.266, 12.566], [-6.363, -0.526, 12.78], [-2.846, -0.238, 13.128], [-7.835, -4.581, 13.456], [-4.311, -4.32, 13.812], [-6.368, -2.771, 13.902], [-2.779, -2.44, 14.348], [-4.766, -0.904, 14.635], [-1.172, -0.638, 15.025], [-6.249, -4.875, 15.317], [-2.662, -4.562, 15.773], [-4.725, -3.041, 15.905], [-7.171, -2.721, 16.327], [-3.172, -1.215, 16.549], [-5.657, -0.896, 17.017], [-4.643, -5.168, 17.216], [-7.1, -4.846, 17.681], [-3.082, -3.293, 17.886], [-5.538, -2.988, 18.335], [-1.537, -1.484, 18.522], [-3.993, -1.137, 18.981], [-3.031, -5.441, 19.168], [-5.487, -5.136, 19.617], [-7.544, -3.583, 19.821], [-3.926, -3.261, 20.286], [-5.949, -1.725, 20.486], [-2.359, -1.407, 20.953], [-7.474, -5.709, 21.175], [-3.845, -5.389, 21.597]]}}, {"contact_face": "(010)", "contact_strains_percent": [0.9, -5.8], "area_angstrom2": 35.3, "formula": "Ga29Mo12Ni35O44", "electron_barrier_eV": 0.39, "hole_barrier_eV": 3.8, "interface_energy_J_per_m2": 1.81, "rough_electron_barriers_at_the_semiconductors_upper_and_lower_faces_from_the_field_in_its_middle_eV": [0.59, 0.19], "k_mesh": [6, 4, 1], "largest_force_eV_per_angstrom": 0.162, "relaxation_settled": true, "thickest_mixed_layer_angstrom": 0.0, "contact_atoms": 47, "contact_atoms_over_3.6_angstrom_from_the_semiconductors": 33, "structure_from_the_learned_potential": {"lattice_angstrom": [[0.0, 5.808, 0.0], [-6.077, 0.0, 0.0], [1.602, 2.485, 37.482]], "species": ["Ni", "Ni", "Ni", "Ni", "Mo", "Mo", "Ni", "Ni", "Ni", "Ni", "Ni", "Ni", "Ga", "O", "O", "O", "O", "Ga", "Ga", "Ga", "O", "O", "O", "O", "Ga", "Ga", "Ga", "Ga", "O", "O", "O", "O", "O", "O", "O", "O", "Ga", "Ga", "Ga", "Ga", "O", "O", "O", "O", "Ga", "Ga", "Ga", "Ga", "O", "O", "O", "O", "O", "O", "O", "O", "Ga", "Ga", "Ga", "Ga", "O", "O", "O", "O", "Ga", "Ga", "Ga", "Ga", "O", "O", "O", "O", "O", "O", "O", "O", "Ga", "Ga", "Ga", "Ga", "O", "O", "O", "O", "Ga", "Mo", "Mo", "Ni", "Ni", "Ni", "Ni", "Ni", "Ni", "Mo", "Ni", "Mo", "Ni", "Ni", "Ni", "Ni", "Mo", "Mo", "Ni", "Ni", "Ni", "Ni", "Ni", "Ni", "Ni", "Ni", "Mo", "Mo", "Ni", "Ni", "Ni", "Ni", "Mo", "Mo", "Ni", "Ni"], "cartesian_positions_angstrom": [[-4.356, 1.248, -15.391], [-1.316, 4.153, -15.386], [-1.823, 1.742, -15.375], [-4.86, 4.646, -15.376], [-2.838, 5.599, -14.124], [-5.87, 2.69, -14.13], [-0.281, 0.257, -14.108], [-3.32, 3.166, -14.1], [-1.823, 1.712, -12.929], [-4.855, 4.613, -12.923], [-1.318, 4.18, -12.902], [-4.361, 1.27, -12.9], [0.002, 2.902, -10.922], [-4.528, 4.24, -10.991], [-4.557, 1.589, -10.987], [-1.512, 1.594, -10.973], [-1.545, 4.246, -10.948], [-3.039, 2.926, -10.889], [-4.552, 0.004, -9.982], [-1.518, 0.023, -9.982], [-6.072, 0.047, -8.995], [-6.073, 2.903, -8.978], [-3.038, 0.055, -8.988], [-3.045, 2.897, -8.963], [-1.516, 2.915, -7.897], [-4.563, 2.913, -7.886], [-6.077, 5.739, -7.024], [-3.038, 5.737, -7.024], [-1.517, 4.528, -7.036], [-4.558, 4.529, -7.031], [-1.517, 1.338, -6.918], [-4.558, 1.336, -6.912], [-3.036, 0.149, -5.074], [-0.001, 0.149, -5.072], [-3.038, 2.77, -4.931], [0.0, 2.77, -4.931], [-1.519, 1.561, -4.864], [-4.557, 1.561, -4.864], [-3.038, 4.38, -4.054], [0.0, 4.38, -4.054], [-1.519, 4.423, -3.02], [-4.557, 4.423, -3.02], [-1.519, 1.426, -2.931], [-4.557, 1.426, -2.931], [0.0, 1.469, -1.897], [-3.038, 1.469, -1.897], [-1.519, 4.288, -1.087], [-4.557, 4.288, -1.087], [0.0, 3.079, -1.02], [-3.038, 3.079, -1.02], [0.0, 5.69, -0.913], [-3.038, 5.69, -0.913], [-1.519, 4.504, 0.913], [-4.557, 4.504, 0.913], [-1.519, 1.308, 1.02], [-4.557, 1.308, 1.02], [0.0, 0.099, 1.087], [-3.038, 0.099, 1.087], [-1.519, 2.918, 1.897], [-4.557, 2.918, 1.897], [0.0, 2.961, 2.931], [-3.038, 2.961, 2.931], [0.0, 5.772, 3.02], [-3.038, 5.772, 3.02], [-4.557, 0.006, 4.054], [-1.519, 0.006, 4.054], [0.0, 2.826, 4.864], [-3.038, 2.826, 4.864], [-4.557, 1.616, 4.931], [-1.519, 1.616, 4.931], [-4.552, 4.226, 5.08], [-1.524, 4.236, 5.074], [-0.017, 3.038, 6.895], [-3.022, 3.045, 6.906], [-6.055, 5.631, 6.96], [-3.068, 5.642, 7.015], [-1.523, 4.456, 7.042], [-4.56, 4.4, 7.088], [-0.01, 1.435, 7.786], [-3.038, 1.463, 7.83], [-4.579, 1.433, 8.888], [-1.51, 1.41, 8.894], [-1.47, 4.495, 9.006], [-4.574, 4.142, 9.07], [-4.255, 5.539, 10.344], [-1.577, 5.571, 10.448], [-4.755, 2.825, 10.587], [-1.198, 2.364, 10.623], [-2.806, 3.786, 11.804], [-3.232, 1.338, 11.826], [-5.767, 0.809, 11.821], [-0.183, 4.207, 11.882], [-1.738, 5.638, 13.105], [-1.235, 2.273, 13.099], [-4.763, 2.719, 13.117], [-4.26, 5.176, 13.156], [-3.252, 1.326, 14.419], [-0.22, 4.225, 14.429], [-2.742, 3.726, 14.443], [-5.803, 0.833, 14.43], [-4.793, 2.788, 15.704], [-1.755, 5.693, 15.692], [-1.226, 2.312, 15.711], [-4.268, 5.217, 15.691], [-2.75, 3.727, 16.981], [-5.786, 0.82, 16.976], [-3.262, 1.324, 16.994], [-0.224, 4.231, 16.996], [-4.785, 2.74, 18.26], [-1.747, 5.645, 18.261], [-1.216, 2.26, 18.259], [-4.254, 5.165, 18.264], [-3.261, 1.326, 19.535], [-0.224, 4.229, 19.536], [-2.748, 3.725, 19.552], [-5.789, 0.822, 19.552], [-4.794, 2.788, 20.828], [-1.757, 5.693, 20.83], [-1.226, 2.311, 20.83], [-4.267, 5.216, 20.823]]}, "structure_relaxed_in_r2scan": {"lattice_angstrom": [[0.0, 5.808, 0.0], [-6.077, 0.0, 0.0], [1.597, 2.422, 37.478]], "species": ["Ni", "Ni", "Ni", "Ni", "Mo", "Mo", "Ni", "Ni", "Ni", "Ni", "Ni", "Ni", "Ga", "O", "O", "O", "O", "Ga", "Ga", "Ga", "O", "O", "O", "O", "Ga", "Ga", "Ga", "Ga", "O", "O", "O", "O", "O", "O", "O", "O", "Ga", "Ga", "Ga", "Ga", "O", "O", "O", "O", "Ga", "Ga", "Ga", "Ga", "O", "O", "O", "O", "O", "O", "O", "O", "Ga", "Ga", "Ga", "Ga", "O", "O", "O", "O", "Ga", "Ga", "Ga", "Ga", "O", "O", "O", "O", "O", "O", "O", "O", "Ga", "Ga", "Ga", "Ga", "O", "O", "O", "O", "Ga", "Mo", "Mo", "Ni", "Ni", "Ni", "Ni", "Ni", "Ni", "Mo", "Ni", "Mo", "Ni", "Ni", "Ni", "Ni", "Mo", "Mo", "Ni", "Ni", "Ni", "Ni", "Ni", "Ni", "Ni", "Ni", "Mo", "Mo", "Ni", "Ni", "Ni", "Ni", "Mo", "Mo", "Ni", "Ni"], "cartesian_positions_angstrom": [[-4.355, 1.266, -15.389], [-1.293, 4.159, -15.391], [-1.784, 1.759, -15.346], [-4.834, 4.65, -15.344], [-2.802, 5.604, -14.162], [-5.845, 2.708, -14.091], [-0.245, 0.262, -14.076], [-3.299, 3.16, -14.078], [-1.812, 1.701, -12.898], [-4.795, 4.642, -12.888], [-1.321, 4.209, -12.89], [-4.331, 1.266, -12.891], [0.008, 2.887, -11.085], [-4.5, 4.246, -10.947], [-4.511, 1.59, -10.953], [-1.564, 1.6, -10.924], [-1.6, 4.253, -10.917], [-3.04, 2.932, -10.795], [-4.555, 0.01, -9.959], [-1.534, 0.021, -9.964], [-6.081, 0.044, -8.97], [-6.074, 2.899, -8.992], [-3.046, 0.055, -8.937], [-3.047, 2.902, -8.883], [-1.49, 2.917, -7.898], [-4.593, 2.917, -7.884], [-6.08, 5.739, -7.021], [-3.041, 5.723, -7.017], [-1.512, 4.519, -6.985], [-4.57, 4.521, -6.978], [-1.51, 1.339, -6.882], [-4.57, 1.338, -6.877], [-3.038, 0.156, -5.046], [-0.003, 0.158, -5.037], [-3.038, 2.77, -4.931], [0.0, 2.77, -4.931], [-1.519, 1.561, -4.864], [-4.557, 1.561, -4.864], [-3.038, 4.38, -4.054], [0.0, 4.38, -4.054], [-1.519, 4.423, -3.02], [-4.557, 4.423, -3.02], [-1.519, 1.426, -2.931], [-4.557, 1.426, -2.931], [0.0, 1.469, -1.897], [-3.038, 1.469, -1.897], [-1.519, 4.288, -1.087], [-4.557, 4.288, -1.087], [0.0, 3.079, -1.02], [-3.038, 3.079, -1.02], [0.0, 5.69, -0.913], [-3.038, 5.69, -0.913], [-1.519, 4.504, 0.913], [-4.557, 4.504, 0.913], [-1.519, 1.308, 1.02], [-4.557, 1.308, 1.02], [0.0, 0.099, 1.087], [-3.038, 0.099, 1.087], [-1.519, 2.918, 1.897], [-4.557, 2.918, 1.897], [0.0, 2.961, 2.931], [-3.038, 2.961, 2.931], [0.0, 5.772, 3.02], [-3.038, 5.772, 3.02], [-4.557, 0.006, 4.054], [-1.519, 0.006, 4.054], [0.0, 2.826, 4.864], [-3.038, 2.826, 4.864], [-4.557, 1.616, 4.931], [-1.519, 1.616, 4.931], [-4.556, 4.216, 5.034], [-1.527, 4.228, 5.036], [-0.014, 3.049, 6.86], [-3.032, 3.056, 6.866], [-6.051, 5.644, 6.904], [-3.077, 5.658, 6.957], [-1.527, 4.472, 7.03], [-4.562, 4.411, 7.091], [-0.032, 1.437, 7.768], [-3.053, 1.468, 7.813], [-4.598, 1.444, 8.851], [-1.528, 1.455, 8.845], [-1.455, 4.55, 8.938], [-4.54, 4.132, 9.049], [-4.295, 5.48, 10.372], [-1.578, 5.506, 10.467], [-4.756, 2.799, 10.558], [-1.19, 2.222, 10.673], [-2.775, 3.723, 11.816], [-3.228, 1.268, 11.825], [-5.782, 0.72, 11.85], [-0.186, 4.142, 11.914], [-1.73, 5.567, 13.158], [-1.221, 2.227, 13.113], [-4.756, 2.652, 13.117], [-4.225, 5.115, 13.143], [-3.225, 1.272, 14.403], [-0.181, 4.168, 14.422], [-2.742, 3.668, 14.465], [-5.788, 0.784, 14.441], [-4.775, 2.722, 15.704], [-1.734, 5.63, 15.696], [-1.217, 2.28, 15.731], [-4.254, 5.179, 15.696], [-2.75, 3.686, 16.972], [-5.779, 0.777, 16.968], [-3.238, 1.27, 17.01], [-0.188, 4.188, 17.017], [-4.76, 2.676, 18.27], [-1.723, 5.584, 18.271], [-1.202, 2.229, 18.246], [-4.241, 5.13, 18.275], [-3.225, 1.278, 19.534], [-0.199, 4.171, 19.531], [-2.75, 3.688, 19.57], [-5.792, 0.783, 19.564], [-4.775, 2.733, 20.848], [-1.737, 5.632, 20.851], [-1.219, 2.285, 20.843], [-4.253, 5.19, 20.828]]}}], "notes_on_the_results": {"notes": ["at electron barriers under 0.31 eV the Fermi level is inside r²SCAN's own conduction band, whose electrons may hold the barrier up", "the search could add or remove atoms at the chemical potentials given, as if from a reservoir, and the interface energy includes what that gained; had the two crystals been their only source, with pure elements left over, the same cells would give 2.30 J/m², or less if those elements reacted in turn", "the valence edge is the highest level on the k-mesh, without spin–orbit coupling, so the gap and the hole barrier may be a little over this method's converged values"]}, "run_times": ["structure search with the learned potential PET-MAD, 3 runs (120 to 122 atoms): 564 to 628 s each on 16 vCPUs (AMD EPYC, Intel Xeon).", "r²SCAN relaxation, 3 runs (120 to 122 atoms): 196 to 324 s each on 16 vCPUs (AMD EPYC).", "r²SCAN single point (122 atoms): 1,442 s on 16 vCPUs (AMD EPYC).", "r²SCAN single point, 2 runs (120 atoms): 241 to 324 s each on 16 vCPUs (AMD EPYC, Intel Xeon)."]}